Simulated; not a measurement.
{"formula": "Rb2Gd2TeS3", "space_group": "P3m1", "property": "magnetic ground state among collinear orders", "method": {"name": "r²SCAN+rVV10", "program": "dft", "known_error": "On compounds whose moments are Gd's in our tests, it told rightly whether a magnet has a net moment or is an antiferromagnet in 74 of 88, and gave a net moment to 14 of the 68 antiferromagnets. Its competing phases and elements may have used any of our builds. Put on one zero, their energies agreed within 0.13 meV per atom in nine of ten, but about one magnetic run in fifty ended in another state."}, "notes": ["The moments are spins alone, and a site's is that within a sphere whose radius is about 0.4 of its atom's shortest bond.", "A label such as Gd1 counts that element's sites, in the structure's order.", "The values with spin–orbit coupling rest on a further run, with no atom moved and the spins started along c. All the others leave it out.", "The gap in r²SCAN+rVV10 is typically 20 to 30% too narrow, by our tests.", "With spin–orbit coupling a gap in r²SCAN+rVV10 is usually too narrow, so it needn't be nearer the real one than the gap without.", "The nearest spins form triangles, whose three spins can't all be opposed. So a non-collinear order, which this search leaves out, may be lower."], "caution": "Some of these results are doubtful; see the notes after them.", "values": {"magnetic_order": "antiferromagnetic", "kind_of_order_is_decided_in_this_method": false, "net_moment_μB_per_formula_unit": 0.0, "site_moments_μB": {"Gd1": [6.97, -6.97], "Gd2": [6.98, -6.98]}, "with_spin_orbit": {"sizes_of_spin_moments_μB": {"Gd": 6.95}}, "without_it_on_the_same_k_points": {"sizes_of_spin_moments_μB": {"Gd": 6.98}}, "list_of_orders": [{"order": "the ground state's order (spins opposed in 2/3 of the Gd1–Gd1 pairs at 4.18 Å, 2/3 of the Gd2–Gd2 pairs at 4.18 Å, all of the Gd1–Gd2 pairs at 7.48 Å and all at 8.24 Å)", "energy_meV_per_magnetic_atom": -1.7}, {"order": "spins opposed in 2/3 of the Gd1–Gd1 pairs at 4.18 Å, 2/3 of the Gd2–Gd2 pairs at 4.18 Å, none of the Gd1–Gd2 pairs at 7.48 Å and all at 8.24 Å", "energy_meV_per_magnetic_atom": -1.7}, {"order": "spins opposed in 2/3 of the Gd1–Gd1 pairs at 4.18 Å, 2/3 of the Gd2–Gd2 pairs at 4.18 Å, all of the Gd1–Gd2 pairs at 7.48 Å and none at 8.24 Å", "energy_meV_per_magnetic_atom": -1.7}, {"order": "parallel spins", "energy_meV_per_magnetic_atom": 0}]}, "structure": {"cell": {"a": 4.179, "c": 15.727}, "sites": [["Rb", "1a", 0, 0, 0], ["Rb", "1b", "1/3", "2/3", 0.4772], ["Gd", "1c", "2/3", "1/3", 0.2385], ["Gd", "1c", "2/3", "1/3", 0.7626], ["Te", "1a", 0, 0, 0.6424], ["S", "1a", 0, 0, 0.3306], ["S", "1b", "1/3", "2/3", 0.1461], ["S", "1b", "1/3", "2/3", 0.8528]], "relaxed_in": "r²SCAN+rVV10", "starting_structure": "a calculated one from the Open Quantum Materials Database"}, "ground_state": {"method": "r²SCAN+rVV10", "program": "dft", "energy_above_hull_meV_per_atom": 27}, "notes_on_the_results": {"notes": ["By their coarse meshes of k-points, the list's energies can be several meV off.", "The magnetic order is undecided, since the lowest states are too close to rank with confidence. One of them has a net moment of 7.0 μB per formula unit, and the values are for another. Spins are opposed in 2/3 of the Gd1–Gd1 pairs at 4.18 Å and in 2/3 of the Gd2–Gd2 pairs at 4.18 Å. The spins form alternating (012) layers, 3.3 Å apart.", "This is the lowest state found from ten collinear starts. The list's distances and energies, per Gd, are from rougher runs with fewer k-points, on the structure relaxed from parallel spins. With the full k-points, and relaxed only where that promised a gain, this state lies 1.5 meV per Gd below parallel spins. Relaxing this order promised next to no gain, so its structure is the one to which the parallel start relaxed. The gap depends on the order: in r²SCAN+rVV10 and on the same k-points, another state, with a net moment of 7.0 μB per formula unit, has a gap that is 0.23 eV narrower. In the rougher runs, an opposed order at −1.7 meV per Gd has a gap in r²SCAN+rVV10 that is 0.29 eV wider than parallel spins'. The list leaves out further states, from −1.7 up."]}}